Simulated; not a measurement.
{"formula": "PbS", "space_group": "Cmcm", "property": "surface energy and band edges", "of": {"face": "(1 1 1)", "termination": "PbS, with PbS at 0.66 Å beneath it as cut"}, "method": {"name": "r²SCAN+rVV10 on a slab, with HSE06 for the band edges that are marked so", "program": "dft", "known_error": "In our tests on ten faces, ionisation energies were on average 0.4 eV off in HSE06 and 0.8 in r²SCAN, and up to 1.1 and 1.7 too low (MgO), and seven faces' affinities 0.3 and 0.4 eV off on average, and up to 0.9 and 1.2; the surface energy is untested."}, "notes": ["Layers, chains or molecules can stay where the learned potential left them, with forces under the limit, so the outer atoms' moves are unsure.", "The cut breaks 11.1 Pb–S (2.97 Å) bonds per nm², for the two new faces together.", "The slab is bare and stoichiometric. A learned potential (PET-OMat) chose its cut and starting positions, from which r²SCAN+rVV10 relaxed it, with its middle held. A reconstruction may have been missed.", "The remaining notes are on the crystal's structure and ground state.", "Without spin–orbit coupling, the gap in r²SCAN+rVV10 of a compound of Pb, Bi or Po can be far wider than the real one, as it is in PbTe and Bi₂Te₃.", "With spin–orbit coupling a gap in r²SCAN+rVV10 is usually too narrow, so it needn't be nearer the real one than the gap without."], "caution": "Some of these results are doubtful; see the notes after them.", "values": {"surface_energy_J_per_m2": 0.41, "ionisation_energy_eV": 4.99, "electron_affinity_eV": 3.67, "ionisation_energy_hse06_eV": 5.11, "electron_affinity_hse06_eV": 3.5, "gap_at_face_eV": 1.33, "tensile_surface_stress_averaged_over_directions_N_per_m": 0.0, "outer_atoms_move_out_from_slab_middle_A": {"S": -0.05, "Pb": -0.14}}, "measured": ["Measured on PbS (Fm-3m): electron affinity 4.6 eV (300 K).", "Measured on PbS (Fm-3m): ionisation energy 5 eV (photoemission threshold)."], "structure": {"cell": {"a": 4.131, "b": 11.734, "c": 4.258}, "sites": [["Pb", "4c", 0, 0.1275, 0.25], ["S", "4c", 0, 0.3562, 0.25]], "relaxed_in": "r²SCAN+rVV10", "starting_structure": "a calculated one from the Materials Project", "slab": {"atoms": 32, "thickness_A": 23.0, "surface_cell": {"a": 5.93, "b": 6.22, "gamma": 76.6}}}, "ground_state": {"method": "r²SCAN+rVV10", "program": "dft", "energy_above_hull_meV_per_atom": 19, "magnetic_order": "none"}, "notes_on_the_results": {"notes": ["The final run, on a finer mesh than the relaxation's, leaves forces of up to 0.12 eV/Å, so the moves are rough.", "The values leave out spin–orbit coupling, which takes the crystal's gap from 1.33 to 1.05 eV, and can move both band edges.", "The remaining notes are on the crystal's structure and ground state.", "The crystal lies 19 meV per atom above another structure of this formula, a measured one (COD 9013402) in space group Fm-3m."]}, "run_times": {"this_property": ["The learned potential PET-OMat, first guess at the structure, which DFT may not use (4 atoms): 8 s on 4 vCPUs (AMD EPYC).", "The learned potential PET-OMat, screening and relaxations of candidate slabs, 3 runs (at most 128 atoms): from 29 s (1 face) to 60 s (12 faces) on 16 vCPUs (AMD EPYC), summing to 2.3 min.", "r²SCAN+rVV10 relaxation in a fixed cell (12 atoms, 16 k-points, cell with vacuum, 4 steps): 15 s on 4 vCPUs (AMD EPYC).", "r²SCAN+rVV10 relaxation in a fixed cell, 5 runs (cell with vacuum): from 9 s (16 atoms, 16 k-points, 4 steps) to 21 s (40 atoms, 9 k-points, 4 steps) on 16 vCPUs (AMD EPYC), summing to 83 s.", "r²SCAN+rVV10 single point, 7 runs: from 5 s (4 atoms, 5×5×5 k-mesh) to 19 s (24 atoms, 6 k-points, cell with vacuum) on 4 vCPUs (AMD EPYC), summing to 65 s.", "r²SCAN+rVV10 single point, 5 runs (cell with vacuum): from 9 s (28 atoms, 6 k-points) to 22 s (32 atoms, 16 k-points) on 16 vCPUs (AMD EPYC), summing to 76 s.", "r²SCAN+rVV10 single point with band energies, 3 runs (cell with vacuum): from 11 s (16 atoms, 25 k-points, bands at 39 k-points) to 40 s (32 atoms, 16 k-points, bands at 29 k-points) on 16 vCPUs, summing to 88 s.", "r²SCAN+rVV10 single point with band energies, 2 runs (4 atoms, bands at 1 k-point): 5 s (75 k-points) and 6 s (300 k-points) on 4 vCPUs (AMD EPYC).", "HSE06 single point with band energies (4 atoms, 300 k-points, bands at 9 k-points): 22 s on 16 vCPUs (AMD EPYC).", "HSE06 single point, 3 runs (cell with vacuum): from 42 s (12 atoms, 9 k-points) to 7.0 min (28 atoms, 6 k-points) on 16 vCPUs, summing to 12 min.", "Together these used 5.1 vCPU-hours.", "These runs were for 3 cuts of its faces together."]}}